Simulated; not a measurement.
{"formula": "Co2PdSn4", "space_group": "R-3m", "property": "magnetic moments under pressure", "method": {"name": "r²SCAN, from cells of slightly less and more volume with the shape and atoms relaxed, at 0 K", "program": "dft", "known_error": "In our tests of r²SCAN on three strongly magnetic metals, the net moment's fall with pressure was within 12% of the measured one in two of them, but three times too small in YFe₂, and in 29 crystals whose d ln m/d ln V was 1 or more, another meta-GGA found no magnetic order in half, and typically differed by a factor of two in the rest."}, "notes": ["The values leave out spin–orbit coupling.", "The remaining notes are on the crystal's structure and ground state.", "r²SCAN puts the magnetic metals Cr, Fe and Co too low in energy beside many of their compounds, so one that has been made can seem unstable, most of all where that element is among its competing phases. r²SCAN puts grey tin, the reference for Sn, about 0.1 eV per atom too far below white tin, the metal (against the real difference in Mehl et al., arXiv:2010.07168). So a metal's formation energy can be about 0.1 eV too high for each Sn atom, as our fit to measured intermetallics also finds, with a wide scatter. That changes its energy above the hull only where elemental Sn is a competing phase."], "caution": "The crystal's structure or ground state is in some doubt; see the notes after the results.", "structure": {"cell": {"a": 4.08, "c": 27.378}, "sites": [["Co", "6c", 0, 0, 0.098], ["Pd", "3a", 0, 0, 0], ["Sn", "6c", 0, 0, 0.199], ["Sn", "6c", 0, 0, 0.3859]], "relaxed_in": "r²SCAN", "starting_structure": "a calculated one from the Alexandria database"}, "values": {"log_moment_slope_with_log_volume": null, "hydrostatic_bulk_modulus_GPa": 105}, "ground_state": {"method": "r²SCAN", "program": "dft", "energy_above_hull_meV_per_atom": 97, "magnetic_order": "antiferromagnetic", "kind_of_order_is_decided_in_this_method": false}, "notes_on_the_results": {"notes": ["With 2% less and more volume (steps of 0.02 in ln V), and the shape and atoms relaxed, in the same magnetic order, the pressure changes by +2.29 and −1.89 GPa, which is a bulk modulus of 105 GPa. Each 1% of volume changes a by 0.37% and c by 0.25%.", "The moments are lost when squeezed, so no slope is given. From the squeezed cell to the stretched one, the integral of the spin density's size is 0.000, 0.126 and 0.218 μB per atom.", "The remaining notes are on the crystal's structure and ground state.", "The magnetic order is undecided, since the lowest states are too close to rank with confidence. Only some starts reach its moments, and DFT often gives such a metal moments that the real one lacks, so this one's may not be real."]}, "run_times": {"this_property": ["r²SCAN relaxation in a fixed cell, 11 runs (14 atoms, 320 k-points, spin-polarised): from 46 s (3 steps) to 2.3 min (4 steps) on 16 vCPUs, summing to 16 min."]}}